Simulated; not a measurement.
{"formula": "La5PdIn2", "space_group": "Pbam", "property": "Bader charges", "method": {"name": "r²SCAN, with Bader's analysis of the density", "program": "our DFT code", "known_error": "In our tests on over 100 crystals, our DFT code's and VASP's mean charges of an element differed by 0.01 e in the median, and by about 0.3 e at most, in perchlorates, where our DFT code's match a calculation with all the electrons."}, "notes": ["Sites are numbered by element in the order of the structure's list, and are given only where an element's atoms differ by 0.05 e or more.", "A Bader charge is not an oxidation state: in a salt it's usually smaller, and in an alloy it also counts how the atoms share the space.", "Our own script averages the atoms' charges, and gives any maximum of the density on a bond between two like atoms of a non-metal or metalloid to those atoms.", "Electrons between the atoms, as in an electride, count as an atom's unless the density has a maximum there."], "values": {"mean_charges_e": {"La": 1.08, "Pd": -1.92, "In": -1.73}, "charges_of_unlike_sites_e": {"La1": 1.0, "La2": 1.12, "La3": 1.07}, "mean_basin_volumes_Å3": {"La": 28.0, "Pd": 34.2, "In": 40.9}}, "structure": {"cell": {"a": 7.528, "b": 13.227, "c": 5.138}, "sites": [["La", "2a", 0, 0, 0], ["La", "4g", 0.1209, 0.2904, 0], ["La", "4h", 0.1778, 0.5808, 0.5], ["Pd", "2c", 0, 0.5, 0], ["In", "4h", 0.1042, 0.8402, 0.5]], "relaxed_in": "r²SCAN", "starting_structure": "a calculated one from the Alexandria database"}, "ground_state": {"method": "r²SCAN", "program": "our DFT code", "energy_above_hull_meV_per_atom": 31, "magnetic_order": "none"}, "run_times": {"this_property": ["Our DFT code, r²SCAN single point with Bader charges (16 atoms, 180 k-points): 27 s on 16 vCPUs (AMD EPYC)."]}}